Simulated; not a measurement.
{"defect": "a dangling bond on Ga, backed by three N", "passivant": "Cl", "place": "0.5 Å into the Al₀.₂₅Ga₀.₇₅N from interface 1, the metal face, (0001), of Al₀.₂₅Ga₀.₇₅N under SiO₂", "stack": "SiO₂ on the polar faces of Al₀.₂₅Ga₀.₇₅N", "series": ["one dangling bond's passivants (at H155, a dangling bond on Ga, backed by three N) in a stack of SiO₂ on the polar faces of Al₀.₂₅Ga₀.₇₅N, by the passivant", "Cl on the dangling bonds in a stack of SiO₂ on the polar faces of Al₀.₂₅Ga₀.₇₅N"], "model": "The clean cell has 266 atoms and is 11.5 × 11.5 Å in the plane. It repeats 12 Å of Al₀.₂₅Ga₀.₇₅N and 13 Å of amorphous SiO₂, with no vacuum. In the plane the Al₀.₂₅Ga₀.₇₅N has r²SCAN's lattice constant of GaN (a = 3.184 Å). About a quarter of each plane's cations are Al, at random, but its band edges are an ordered alloy's. The film is one small, fully bonded network of about 2.3 g/cm³, which stands in for the glass. Interface 1 has nine Ga–O and three Al–O bonds to the film. Interface 2 has seven N–Si and four N–Ga bonds to the film, with four Ga atoms in the film beside it. Both faces' bonding was chosen by counting electrons, to fill every bond and to offset the crystal's polarisation. The cell has one threefold Al atom and three threefold O atoms. The cell began with the bonds of a model of SiO₂ on the polar faces of GaN. That is one of 48 networks that were annealed by switching bonds under a model of springs, with six H atoms on chosen sorts of site. The learned potential PET-MAD relaxed the lowest, and r²SCAN chose among eight for a low energy, a clean gap, a small field in the channel and a usual density. The cell was aged until 47 anneals and pushes with PET-MAD proposed nothing that r²SCAN put 0.01 eV lower. r²SCAN then relaxed its atoms and its period. A real interface has many local structures, and this is only one.", "method": "Plane-wave PAW DFT in our DFT code, with waves that fade out about a cutoff of 510 eV and end at 561, the one k-point (¼, ¼, ¼) and 0.01 eV of Gaussian smearing. The meta-GGA r²SCAN and the screened hybrid HSE06 each relaxed all the atoms, at a fixed lattice. The learned potential PET-MAD, which knows no charge, relaxed 12 starts of the bare defect and 44 with the passivant, and proposed their forms. Rough neutral single points, and then the relaxed states' orbitals, suggested which charges could be stable with the Fermi level between about -1.0 and 5.3 eV on HSE06's scale below. No charge past ±4 was tried, nor past ±2 in a cell that differs from the clean one only by an O atom or an added H. r²SCAN relaxed the likeliest forms, and any that were built by rule, with the charge +1, 0 or −1 when bare and +2, +1, 0 or −1 with the passivant. In each charge that the passivated one held, it also relaxed any new form among the lowest two that another learned potential found from those forms and 32 or more distortions. For the passivated defect that search had two rounds, whose starts and forms are counted together, repeats included. The second had more and other distortions, and handed up to twice as many forms to r²SCAN. HSE06 relaxed the lowest of them, and further starts. Each charge's lowest state was then solved again with a free spin and a search for lower electronic states. A charge counts only if it stays at the defect, and its periodic images are removed by this study's own solution of Komsa and Pasquarello's model for layered dielectrics. The single points are only of the charges that HSE06 holds. So small a cell can't show a shallow level. A layer's band edges are calculated apart, in the same functional on a k-mesh, and lined up by the potential at its inner atoms. They are the bulk material's, and lack a thin layer's confinement, though a monolayer's are those of the lone sheet. A crystal's have r²SCAN's shift from spin–orbit coupling, which nothing else has, and a glass's lie in the tails of its bands. No energy has vibrations or temperature.", "known_errors": "Against 10 measured activation energies of H₂'s reaction with dangling bonds and of the H's loss, with zero-point terms, HSE06 was 0.35 eV off on average (16% of their size). That missed our marks, but beat predicting no change between like cases. The others' mean misses were: HISS 0.36 eV (17%), r²SCAN 0.39 eV (18%). At the Si and Ge of a channel, its barriers counted from H₂ in the gas were on average 0.33 eV too low (21%), and its energies to free an H atom 0.48 eV too high (18%). Some of the measured barriers count from H₂ dissolved in the oxide, which could move that first error by 0.1 eV (6%) either way. Those are all in Si, SiGe, SiC or SiO₂, and no other material's, passivant's or step's energy was checked. r²SCAN's anharmonic X–H stretches were on average 2.6% from 12 measured ones, some of them on free surfaces. That failed our check, as it did no better between like cases than predicting no change. Against 10 measured levels of dangling bonds at Si and SiC under SiO₂, HSE06 was 0.58 eV off on average (28% of the gap). That failed our check, as it did no better between like cases than predicting no change. On Si its +1/0 levels were on average 0.31 eV too low (28%), and its 0/−1 levels 0.13 eV too high (12%). On SiC those of a C adatom over a second-layer C, which may not be the measured centre, were 2.01 eV too high (62%). On the hollow site, which was tried afterwards, its +1/0 level was 0.43 eV too low (13%), and its 0/−1 level 0.92 eV too high (28%). Against 46 measured levels of main-group defects in bulk crystals, placed in the middle of such stacks' channels, HSE06 gave a value for 43, and was 0.13 eV off on average (7% of the gap). That missed our marks, but beat predicting no change between like cases. Against 24 measured levels of transition metals placed likewise, HSE06 was 0.18 eV off on average (13% of the gap). That passed our check. Against 9 measured levels in insulators, which are less surely assigned, HSE06 gave a value for 7, and was 0.54 eV off on average (8% of the insulator's calculated gap), mostly too low. That missed our marks, but beat predicting no change between like cases. Against 36 measured valence offsets at insulators, HSE06 was 0.73 eV off on average (36% of their size), mostly too low. That missed our marks, but beat predicting no change between like cases. HSE06's isotropic hyperfine couplings were a median of 22% from 9 measured ones. That missed our marks, but beat predicting no change between like cases. This stack's HSE06 barrier for holes from Al₀.₂₅Ga₀.₇₅N into amorphous SiO₂, at its (0001) face, is 2.27 eV (70%) under one laboratory's measurement. A 4×4 k-mesh moved r²SCAN's formation energies of seven defects by up to 0.03 eV (about 1%) in a stack on Si that is 12 Å wide, and a Si vacancy's by 0.18 eV (about 5%) in one of 11 Å. The search for forms had one round unless the method says two, and it can miss a lower one, above all in a glass. After one round, a harder search put some charge over 0.1 eV lower in r²SCAN in 18 of 70 random defects, by 0.55 eV on average (19% of those formation energies) and up to 1.3. After two, a third round did so in 8 of 50 others, by 0.47 eV on average (23% of those formation energies) and up to 1.0. A state with fewer than two unpaired electrons had our DFT code's light search for lower electronic states, and its standard one lowered none of 180 such states. In 139 defects, VASP's r²SCAN levels on the same structures differed by 0.02 eV on average (0.8% of the first layer's HSE06 gap). In 73 cases drawn at random, a wider search from another seed found a passivated form over 0.1 eV lower in r²SCAN for 21, by up to 3.44 eV (74% of its binding energy). In 69 cases, VASP's r²SCAN binding energy on the same structures differed by 0.03 eV on average (0.5%).", "notes": ["The stack was built round an H atom at this site, so a larger passivant may have less room than one that was there as the insulator grew.", "In each charge the search preferred forms in which the passivant stays as a cap on that atom. One with other bonds can be lower.", "In HSE06 the passivant isn't only a cap, as it also bonds to other atoms: in charge 0, Al141 and Ga142. Such a charge's energies aren't those of one bond.", "With the passivant: None of the other charges that were tried gave HSE06 a deep level in that range. This cell can't show a shallow level.", "With the passivant: The defect may have further levels in its own layer's wider gap, since a charge whose orbital lies in the bands of Al₀.₂₅Ga₀.₇₅N can't be kept on it here."], "conventions": "Edges, levels and orbitals count from each functional's own valence edge of Al₀.₂₅Ga₀.₇₅N, where that layer comes nearest to the bare defect. A built-in field makes that edge vary with depth, which moves any energy that changes the charge. A binding energy is what it takes to remove the passivant, and a reaction energy is negative where passivation gives energy off. An energy at an edge or at mid-gap has the Fermi level there in Al₀.₂₅Ga₀.₇₅N, and each defect in its lowest held charge. Atoms keep their numbers in the clean stack, added ones follow those, and z runs across the layers. Each near atom is at its periodic image nearest the defect, so a bond may cross the cell's edge. An IAO charge is an atom's charge in our DFT code's intrinsic atomic orbitals.", "band_edges_eV": {"HSE06": {"Al₀.₂₅Ga₀.₇₅N": {"valence": 0.0, "conduction": 3.72}, "amorphous SiO₂": {"valence": -0.98, "conduction": 6.49}}, "HISS": {"Al₀.₂₅Ga₀.₇₅N": {"valence": 0.0, "conduction": 4.6}, "amorphous SiO₂": {"valence": -1.25, "conduction": 7.29}}, "TASK": {"Al₀.₂₅Ga₀.₇₅N": {"valence": 0.0, "conduction": 3.68}, "amorphous SiO₂": {"valence": -0.89, "conduction": 7.61}}, "r²SCAN": {"Al₀.₂₅Ga₀.₇₅N": {"valence": 0.0, "conduction": 2.9}, "amorphous SiO₂": {"valence": -0.73, "conduction": 5.63}}, "G₀W₀ from HSE06, in the bulk crystal, on HSE06's scale, with no like correction to the defect's levels": {"known_error": "G₀W₀'s edges aren't shown to be better than the hybrids'. It has no vertex terms or vibrations, its gap of Si is 1.41 eV, or 26% over the 1.12 measured at room temperature, and a start from r²SCAN made seven crystals' gaps 6 to 15% narrower.", "Al₀.₂₅Ga₀.₇₅N": {"valence": -0.83, "conduction": 3.65}}}, "binding_energy_eV": {"against a free Cl atom": {"with both in charge 0": {"HSE06": 4.43, "HISS": 4.58, "r²SCAN": 4.57}, "at the valence edge": {"HSE06": 1.27, "HISS": 0.96, "r²SCAN": 2.12}, "at mid-gap": {"HSE06": 3.13, "HISS": 3.26, "r²SCAN": 3.57}, "at the conduction edge": {"HSE06": 4.38, "HISS": 4.24, "r²SCAN": 4.57}}}, "reaction_energy_at_mid-gap_eV": {"exchanging atoms with Cl₂ molecules": {"HSE06": -1.83, "HISS": -2.05, "r²SCAN": -2.28}, "from HCl, giving off 1/2 H₂": {"HSE06": -0.85, "HISS": -1.03, "r²SCAN": -1.31}}, "effect on the gap of Al₀.₂₅Ga₀.₇₅N": {"bare, it has a deep level in the gap; with the passivant, it is neutral across the gap": ["HSE06", "HISS", "r²SCAN"]}, "lowest_held_charges_as_the_Fermi_level_rises_through_that_gap": {"bare": {"HSE06": ["+1", "0", "−1"], "HISS": ["+1", "0", "−1"], "TASK": ["+1", "0", "−1"], "r²SCAN": ["+1", "0"]}, "passivated": {"HSE06": ["0"], "HISS": ["0"], "r²SCAN": ["0"]}}, "charge_transition_levels_eV": {"bare": {"+1/0": {"HSE06": 3.16, "HISS": 3.62, "TASK": 2.41, "r²SCAN": 2.45}, "0/−1": {"HSE06": 3.67, "HISS": 4.26, "TASK": 3.4, "r²SCAN": 3.05}}, "passivated": "No deep level was found."}, "agreement_of_the_functionals": {"spread_of_the_binding_energy_at_mid-gap": "0.44 eV, or 14% of HSE06's binding energy", "all_give_the_reaction_with_the_elements_one_sign": true, "all_give_one_effect_on_the_gap": true}, "bare_at_mid-gap_in_HSE06": [{"charge": "+1", "net_spin_moment_mu_B": 0, "atoms": [{"atom": "Ga149", "bonds_angstrom": {"N123": 1.927, "N133": 1.929, "N135": 1.996, "O152": 2.101}, "bond_angles_degrees": [74.1, 103.8, 107.4, 110.2, 117.3, 139.6], "iao_charge": 0.98, "iao_charge_in_the_clean_stack": 0.67}], "new_bonds_angstrom": {"Ga149–O152": 2.1}, "largest_move_of_a_host_atom_angstrom": {"within 5 Å": 1.05, "beyond": 0.34}, "included_correction_for_periodic_images_eV": 0.13}], "passivated_in_HSE06": [{"charge": "0", "net_spin_moment_mu_B": 0, "atoms": [{"atom": "Cl267", "bonds_angstrom": {"Al141": 2.426, "Ga149": 2.48, "Ga142": 2.659}, "bond_angles_degrees": [73.2, 74.9, 75.9], "iao_charge": -0.13}, {"atom": "Ga149", "bonds_angstrom": {"N123": 1.918, "N133": 1.926, "N135": 1.94, "Cl267": 2.48}, "bond_angles_degrees": [84.4, 84.8, 112.5, 112.8, 114.8, 144.4], "iao_charge": 0.9, "iao_charge_in_the_clean_stack": 0.67}, {"atom": "Ga142", "bonds_angstrom": {"N126": 1.916, "N121": 1.942, "N135": 1.947, "Cl267": 2.659}, "bond_angles_degrees": [79.9, 83.0, 109.0, 113.4, 113.4, 154.1], "iao_charge": 0.94, "iao_charge_in_the_clean_stack": 0.99}, {"atom": "O154", "bonds_angstrom": {"Si178": 1.646, "Al144": 1.804}, "bond_angles_degrees": [135.5], "iao_charge": -0.91, "iao_charge_in_the_clean_stack": -0.86}], "new_bonds_angstrom": {"Al141–Cl267": 2.43, "Ga142–Cl267": 2.66, "Ga149–Cl267": 2.48}, "broken_bonds_angstrom": {"Ga142–O154": 2.63}, "largest_move_of_a_host_atom_angstrom": {"within 5 Å": 0.38, "beyond": 0.33}, "localised_orbitals": [{"eV": 5.01, "spin": "both", "filling": 0.0, "share_on_the_near_atoms": 0.48, "largest_shares": {"Ga149": 0.15, "Ga142": 0.06, "Cl267": 0.06, "N133": 0.05}}], "included_correction_for_periodic_images_eV": 0.0, "near_atoms_angstrom": {"Ga149": [-0.83, -0.18, -0.91], "Cl267": [0.83, 0.18, 0.91], "N123": [0.45, -1.45, -1.57], "N135": [-0.45, 1.67, -1.37], "Al141": [2.07, -0.87, -0.9], "Ga142": [1.38, 2.09, -0.86], "O152": [0.14, -2.74, 0.84], "N133": [-2.65, -0.67, -1.29], "N126": [2.66, 0.81, -1.49], "O260": [-1.11, -1.32, 2.75], "Ga148": [-0.02, -3.25, -0.88], "Ga120": [-0.45, 1.65, -3.37], "Ga108": [0.44, -1.45, -3.47], "O154": [3.36, 1.79, 0.85], "Ga146": [-3.06, -2.52, -0.68], "N104": [-0.93, -0.14, -3.96], "Ga147": [-3.98, 0.65, -0.67], "Ga118": [-2.7, -0.67, -3.28], "O219": [3.66, -0.24, 2.49], "Si178": [3.5, 1.36, 2.43], "N121": [1.79, 3.91, -1.39], "Al144": [4.26, 1.44, -0.67]}}], "charges_tried_and_not_held_with_the_passivant": {"HSE06": {"−1": "the charge or a change of bonds went elsewhere in the stack"}, "r²SCAN": {"+2": "a hole lay in the stack's own filled states, wholly or in part", "+1": "a hole lay in the stack's own filled states, wholly or in part", "−1": "the charge or a change of bonds went elsewhere in the stack"}}, "run_times": ["r²SCAN relaxation in our DFT code, 9 runs (265 to 266 atoms): 43 to 245 s each on 16 vCPUs (AMD EPYC).", "search of the defect's forms with the learned potential PET-MAD, 3 runs (265 to 266 atoms): 111 to 211 s each on 16 vCPUs (AMD EPYC, Intel Xeon).", "r²SCAN single point with a search for lower states in our DFT code, 4 runs (265 to 266 atoms): 118 to 255 s each on 16 vCPUs (AMD EPYC).", "r²SCAN rough single points on the proposed forms in our DFT code, 3 runs (265 to 266 atoms): 64 to 160 s each on 16 vCPUs (AMD EPYC, Intel Xeon 6975P-C).", "HSE06 relaxation in our DFT code, 3 runs (266 atoms): 19 to 54 s each on one H100.", "HSE06 single point with a search for lower states in our DFT code, 4 runs (265 to 266 atoms): 35 to 41 s each on one H200.", "HSE06 relaxation in our DFT code, 4 runs (265 atoms): 15 to 24 s each on one H200.", "HISS single point with a search for lower states in our DFT code, 3 runs (265 atoms): 50 to 85 s each on one H200.", "HISS single point with a search for lower states in our DFT code, 2 runs (266 atoms): 60 to 73 s each on one H100.", "TASK single point with a search for lower states in our DFT code, 4 runs (265 to 266 atoms): 122 to 300 s each on 16 vCPUs (AMD EPYC).", "r²SCAN relaxation in our DFT code, 6 runs (266 atoms): 14 to 36 s each on one H100.", "relaxations with a learned potential, and not DFT, 2 runs (266 atoms): 4 to 15 s each on one shared H100.", "r²SCAN single point with a search for lower states in our DFT code (266 atoms): 25 s on one H100.", "HSE06 single point with a search for lower states in our DFT code (266 atoms): 39 s on one H100."]}